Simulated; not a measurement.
{"material": "A free film of polar orthorhombic (Pca2₁) HfO2 with (111) faces, 5 layers of cations thick, at its crystal's own lattice, with 2 × (O replaced by 2 F) on each face of the cell", "series": ["A free film of polar orthorhombic (Pca2₁) HfO2 with (111) faces, 5 layers of cations thick, at its crystal's own lattice, with both faces ended alike. What changes is the ending.", "A free film of HfO2 with faces that come from the fluorite cube's {111}, 5 layers of cations thick, at its crystal's own lattice, with 2 × (O replaced by 2 F) on each face of the cell. What changes is the phase and its face.", "A free film of polar orthorhombic (Pca2₁) HfO2 with (111) faces, 5 layers of cations thick, at its crystal's own lattice, with n × (O replaced by 2 F) on each face of the cell. What changes is the number n.", "A free film of a compound in the phase polar orthorhombic (Pca2₁) with (111) faces, 5 layers of cations thick, at its crystal's own lattice, with 2 × (O replaced by 2 F) on each face of the cell. What changes is the compound."], "method": "Plane-wave PAW DFT in VASP 6.6.1, with static nuclei and a 600 eV cutoff, on a neutral periodic film of Hf20O36F8 with 14 Å of vacuum and a dipole correction. It was cut from the crystal's r²SCAN+rVV10 structure (indexed on a cell of 5.225, 5.015 and 5.038 Å at 90.0°, 90.0° and 90.0°), with a face of 7.108 × 7.242 Å at 60.8°. Energies are on a 1×2 k-mesh that is shifted off Γ. Levels are on a 2×2 one with Γ, which can miss a band's edge, and so are HSE06's energies, as differences from r²SCAN+rVV10's. One-shot HSE06 is HSE06's energy and levels on r²SCAN+rVV10's orbitals, without self-consistency. There is no vibrational energy, substrate or electrode. The learned potential PET-MAD, with an electrostatic term of ours, relaxed 2208 arrangements of a face on 4 cuts of the crystal, with the inside held, and then 95 whole films. It also relaxed 3 starts made from the forms that like films take at another thickness or strain, in a smaller cell or in a like compound. This film comes from such a start. With steps from PET-MAD, r²SCAN+rVV10 relaxed 8 structures, and this is the lowest that keeps the phase. The others ended +0.02, +0.03, +0.05, +0.16, +0.22, +0.24 and +0.34 eV from it. No larger cell was searched, and no other phase unless this film or a like one fell into it. Every atom was free, with no symmetry. The other functionals' values are single points on that structure and on its crystal's. By our own marks, a film keeps its phase if at most a twentieth of its middle layers' bonds break, as few are new, and as vectors they lie within 0.35 Å of the crystal's on average. A bond that moves by over 1.2 Å counts as broken.", "known_errors": ["We have no measured energy for this sort of ending.", "The crystals' ionisation energies in HSE06, one-shot or self-consistent, against 9 from photoemission on oxides and GaN: 7% off on average (our mark is 10%), and 3 are too large in size; the changes between them are 71% off (mark 50%), and 24 of 27 go the right way. This missed our marks.", "A search with twice the effort, from another seed, found a lower form, by over 0.02 J/m², in 3 of 34 films with an ending or moved ions that keep their phase. The largest gain was 0.09 J/m², or 8% of their mean surface energy.", "The records give the forms so found, but a film with no such start may have missed as much.", "In PBEsol, Quantum ESPRESSO's energies for each area differ from VASP's by 1.1% on average, in 82 of our bare films.", "On average over the 348 of our bare HfO2 films that had both, one-shot HSE06 differs from self-consistent HSE06 by 0.3% in the energy for each area, +0.05 eV (+0.6%) in the ionisation energy and +0.13 eV (+2.5%) in the gap.", "Another code, our DFT code, with its own PAW files, puts the polar, antipolar and tetragonal crystals' r²SCAN+rVV10 energies over the monoclinic's within 2.1 meV per cation of VASP's, and within 3.5%."], "doubts": ["Some of these results are doubtful; see the notes after them."], "thickness_at_the_crystal's_density_nm": 1.47, "r²SCAN+rVV10_phase": "Of the 53 bonds that its middle has as cut, it has broken 0, and it has made 0 new. As vectors they lie 0.15 Å from the crystal's. The coordination there is 6.5. So it keeps its phase.", "energies": {"about": "The film's energy over that of its crystal and the gases, for the area of its two faces, so it's their mean. The cell takes up 8 HF and gives off 4 H2O, as free molecules at 0 K.", "excess_energy_J_per_m2": {"r²SCAN+rVV10": 0.168, "r²SCAN": -0.054, "PBEsol": 0.034, "LDA": 0.096, "one-shot HSE06": -0.063}, "the_compound's_usual_phase": "monoclinic (P2₁/c)", "the_film's_energy_over_that_phase's_crystal_and_the_gases_meV_per_cation": {"r²SCAN+rVV10": 91.7, "r²SCAN": 46.6, "PBEsol": 69.6, "LDA": 75.6, "one-shot HSE06": 54.2}, "its_own_crystal's_part_of_that_meV_per_cation": {"r²SCAN+rVV10": 44.8, "r²SCAN": 61.7, "PBEsol": 60.0, "LDA": 48.6, "one-shot HSE06": 71.9}, "coverage": "4.45 × (O replaced by 2 F) per nm²", "energy_of_the_change_from_the_bare_film_eV": {"for": "each (O replaced by 2 F)", "r²SCAN+rVV10": -2.237, "r²SCAN": -2.18, "PBEsol": -1.945, "LDA": -2.204, "one-shot HSE06": -1.99, "methods_agree_on_the_sign": "yes"}}, "r²SCAN+rVV10_stress": {"about": "The film's stress beyond its crystal's, as the mean of its two faces. It's positive where a face would shrink, and x is along the cell's first axis.", "excess_stress_N_per_m": {"xx": -0.28, "yy": 0.82, "xy": -0.59}}, "r²SCAN+rVV10_polarisation": {"the_crystal's_bound_charge_by_formal_charges": "0.91 e on each face of the cell (33 μC/cm²), positive on the bottom", "cations'_mean_shift_against_the_anions_along_x_y_and_the_normal_A": {"in_the_crystal": [0.204, -0.114, -0.168], "in_the_film's_middle": [0.189, -0.086, -0.054]}, "about_that_shift": "The film's is the crystal's, plus the mean change in each middle cation's offset from the centre of the 8 anions that are its nearest in the unstrained crystal. ", "that_shift_in_the_middle_along_the_crystal's_as_percent_of_it": 70}, "levels_eV": {"the_top's_vacuum_over_the_bottom's": {"r²SCAN+rVV10": 1.66, "r²SCAN": 1.66, "PBEsol": 1.5, "LDA": 1.49}, "about_the_edges": "Against the vacuum beside each face. The film's own edges are its last filled and first empty levels, wherever in the film they lie. The crystal's edges are those of the bulk, placed by the mean potential at the middle layers' cations, so they leave out surface states and confinement.", "the_film's_own_edges": {"r²SCAN+rVV10": {"top": {"ionisation_energy": 9.16, "electron_affinity": 5.34}, "bottom": {"ionisation_energy": 7.5, "electron_affinity": 3.68}, "gap": 3.82}, "one-shot HSE06": {"top": {"ionisation_energy": 9.97, "electron_affinity": 4.83}, "bottom": {"ionisation_energy": 8.32, "electron_affinity": 3.17}, "gap": 5.14}}, "the_crystal's_edges": {"r²SCAN+rVV10": {"top": {"ionisation_energy": 9.87, "electron_affinity": 4.9}, "bottom": {"ionisation_energy": 8.21, "electron_affinity": 3.24}, "gap": 4.98}, "one-shot HSE06": {"top": {"ionisation_energy": 10.62, "electron_affinity": 4.39}, "bottom": {"ionisation_energy": 8.96, "electron_affinity": 2.73}, "gap": 6.23}}, "change_in_the_crystal's_ionisation_energy_from_the_bare_film_as_the_faces'_mean": {"r²SCAN+rVV10": 1.64, "one-shot HSE06": 1.64, "methods_agree_on_the_sign": "yes"}}, "r²SCAN+rVV10_structure": {"about": "Coordinations are Hoppe's effective ones, with their weighted bond lengths. An anion's charge is Bader's, with its hydrogens'. A face's anions are those down to 1.2 Å under its outer layer of cations.", "space_group_within_0.05_A": "P1", "its_cut_leaves_two_like_faces": false, "the_crystal": {"coordination": 6.8, "bond_A": 2.131, "bader_charge_e": 2.67, "anions": ["4 O on 3 cations at 2.10 Å, -1.32 e", "4 O on 4 cations at 2.17 Å, -1.34 e"]}, "layers_of_cations_from_the_top": {"coordination": [6.0, 6.5, 6.5, 6.3, 5.8], "bond_A": [2.087, 2.118, 2.118, 2.113, 2.073], "bader_charge_e": [2.69, 2.67, 2.66, 2.66, 2.68]}, "spacings_between_them_A": [2.979, 2.969, 2.976, 3.008], "their_changes_from_the_crystal's_percent": [1.4, 1.0, 1.3, 2.4], "each_face's_anions_and_any_foreign_ones_inside": {"top": ["2 F on 1 cation at 1.89 Å, -0.67 e", "2 F on 2 cations at 2.10 Å, -0.75 e", "4 O on 3 cations at 2.10 Å, -1.30 e", "2 O on 4 cations at 2.18 Å, -1.35 e"], "bottom": ["2 F on 1 cation at 1.90 Å, -0.68 e", "1 F on 2 cations at 2.11 Å, -0.75 e", "1 F on 3 cations at 2.30 Å, -0.77 e", "5 O on 3 cations at 2.11 Å, -1.32 e", "1 O on 4 cations at 2.19 Å, -1.35 e"]}, "cell_A": [[7.108, 0.0, 0.0], [3.538, 6.319, 0.0], [0.0, 0.0, 30.1]], "fractional_positions": {"F": "0.8845 0.5678 0.7666; 0.4488 0.4774 0.7663; 0.2786 0.2362 0.7397; 0.7421 0.9555 0.7286; 0.1404 0.0320 0.2749; 0.7556 0.9550 0.2739; 0.5348 0.7524 0.2495; 0.1167 0.7283 0.2334", "O": "0.3134 0.8545 0.7218; 0.8112 0.2924 0.7167; 0.1373 0.6367 0.6995; 0.6768 0.6713 0.6820; 0.1395 0.1720 0.6694; 0.5141 0.2518 0.6690; 0.9350 0.9463 0.6405; 0.4094 0.6250 0.6305; 0.4749 0.9792 0.6240; 0.9858 0.5331 0.6236; 0.8091 0.3221 0.6019; 0.3354 0.3439 0.5810; 0.7881 0.8669 0.5717; 0.1849 0.9403 0.5695; 0.5943 0.6304 0.5422; 0.0657 0.3157 0.5313; 0.1360 0.6683 0.5271; 0.6470 0.2228 0.5266; 0.4684 0.0119 0.5030; 0.9956 0.0299 0.4825; 0.4473 0.5522 0.4722; 0.8448 0.6297 0.4718; 0.2530 0.3188 0.4435; 0.7268 0.9998 0.4327; 0.7971 0.3564 0.4283; 0.3034 0.9129 0.4266; 0.1283 0.6995 0.4042; 0.6567 0.7163 0.3836; 0.5122 0.3152 0.3738; 0.1055 0.2506 0.3735; 0.9155 0.0077 0.3432; 0.3856 0.6872 0.3324; 0.4553 0.0440 0.3302; 0.9599 0.6085 0.3238; 0.7878 0.3910 0.3000; 0.3178 0.3980 0.2863", "Hf": "0.9842 0.4656 0.7087; 0.4804 0.5209 0.7054; 0.0037 0.9814 0.7030; 0.4659 0.0027 0.6943; 0.6646 0.6599 0.6077; 0.6466 0.1614 0.6070; 0.1433 0.2097 0.6017; 0.1353 0.6937 0.5991; 0.3239 0.3510 0.5088; 0.3113 0.8445 0.5077; 0.8054 0.8970 0.5047; 0.7924 0.3833 0.4997; 0.9677 0.5384 0.4103; 0.9788 0.0379 0.4087; 0.4633 0.5875 0.4049; 0.4524 0.0720 0.4014; 0.6245 0.2324 0.3118; 0.6341 0.7285 0.3093; 0.1259 0.2809 0.3085; 0.1209 0.7513 0.2961"}}, "notes_on_the_results": {"doubts": ["By formal charges, the crystal's polarisation and any moved ions leave over 11 μC/cm² on each face. So its energy and stress include those of the field and the changed polarisation throughout it, and aren't its faces' own."]}, "run_times": ["a crystal's r²SCAN+rVV10 relaxation in VASP, with steps from PET-MAD, 6 runs (12 atoms): 264 to 519 s each on 8 vCPUs (AMD EPYC).", "a search of the faces with the learned potential PET-MAD, 8 runs (60 to 64 atoms): 337 to 539 s each on 16 vCPUs (AMD EPYC, Intel Xeon).", "a film's r²SCAN+rVV10 relaxation in VASP, with steps from PET-MAD, 12 runs (60 to 64 atoms): 603 to 2,244 s each on 16 vCPUs (AMD EPYC, Intel Xeon).", "relaxations with the learned potential PET-MAD, 4 runs (60 to 64 atoms): 44 to 81 s each on 8 vCPUs (AMD EPYC, Intel Xeon).", "a film's single points in VASP, in r²SCAN+rVV10, r²SCAN, PBEsol and the LDA, with Bader's charges by critic2, 2 runs (60 to 64 atoms): 933 to 958 s each on 16 vCPUs (AMD EPYC, Intel Xeon).", "a film's one-shot HSE06 single point in VASP, after one in r²SCAN+rVV10, 2 runs (60 to 64 atoms): 1,053 to 1,280 s each on 16 vCPUs (AMD EPYC, Intel Xeon).", "a crystal's single points in VASP, in r²SCAN+rVV10, r²SCAN, PBEsol and the LDA, with Bader's charges by critic2, 2 runs (12 atoms): 207 to 257 s each on 8 vCPUs (AMD EPYC).", "a crystal's one-shot HSE06 single point in VASP, after one in r²SCAN+rVV10, 3 runs (12 atoms): 124 to 188 s each on 8 vCPUs (AMD EPYC).", "a crystal's r²SCAN+rVV10 relaxation in VASP, with steps from PET-MAD, 3 runs (12 to 24 atoms): 415 to 482 s each on 16 vCPUs (AMD EPYC).", "a crystal's single points in VASP, in r²SCAN+rVV10, r²SCAN, PBEsol and the LDA, with Bader's charges by critic2 (12 atoms): 176 s on 16 vCPUs (AMD EPYC).", "a molecule's r²SCAN+rVV10 relaxation in VASP, and its single points in the other functionals, 2 runs (2 to 3 atoms): 457 to 496 s each on 16 vCPUs (AMD EPYC)."]}